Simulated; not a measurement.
{"formula": "C12H18N6O", "space_group": "C2/c", "property": "Bader charges", "method": {"name": "r²SCAN+rVV10, with Bader's analysis of the density", "program": "our DFT code", "known_error": "In our tests on over 100 crystals, our DFT code's and VASP's mean charges of an element differed by 0.01 e in the median, and by about 0.3 e at most, in perchlorates, where our DFT code's match a calculation with all the electrons."}, "notes": ["Sites are numbered by element in the order of the structure's list, and are given only where an element's atoms differ by 0.05 e or more.", "A Bader charge is not an oxidation state: in a salt it's usually smaller, and in an alloy it also counts how the atoms share the space.", "Our own script averages the atoms' charges, and gives any maximum of the density on a bond between two like atoms of a non-metal or metalloid to those atoms.", "The remaining notes are on the crystal's structure and ground state.", "In a crystal of molecules, the gap in r²SCAN+rVV10 was typically 35 to 45% narrower than by G₀W₀ in our tests."], "structure": {"cell": {"a": 9.245, "b": 12.004, "c": 11.596, "beta": 96.54}, "sites": [["C", "8f", 0.0298, 0.1361, 0.0946], ["C", "8f", 0.1201, 0.1246, 0.3837], ["C", "8f", 0.1541, 0.3422, 0.6482], ["C", "8f", 0.1882, 0.3263, 0.3537], ["C", "8f", 0.1757, 0.4551, 0.6376], ["C", "8f", 0.2438, 0.224, 0.0596], ["H", "8f", 0.0628, 0.0782, 0.8012], ["H", "8f", 0.0615, 0.2923, 0.6641], ["H", "8f", 0.0844, 0.0558, 0.085], ["H", "8f", 0.0979, 0.4782, 0.1405], ["H", "8f", 0.1193, 0.341, 0.2724], ["H", "8f", 0.1332, 0.3561, 0.4257], ["H", "8f", 0.1892, 0.2269, 0.8751], ["H", "8f", 0.2136, 0.3617, 0.939], ["H", "8f", 0.2077, 0.1322, 0.6495], ["O", "4e", 0, 0.8723, 0.25], ["N", "8f", 0.0943, 0.229, 0.085], ["N", "8f", 0.1842, 0.0249, 0.3816], ["N", "8f", 0.2163, 0.2074, 0.3656]], "relaxed_in": "r²SCAN+rVV10", "starting_structure": "a measured one from the Crystallography Open Database"}, "values": {"mean_charges_e": {"C": 0.55, "H": 0.13, "O": -1.27, "N": -1.28}, "charges_of_unlike_sites_e": {"C1": 0.77, "C2": 0.99, "C3": 0.37, "C4": 0.31, "C5": 0.47, "C6": 0.37, "H1": 0.61, "H2": 0.15, "H3": 0.07, "H4": 0.08, "H5": 0.06, "H6": 0.08, "H7": 0.04, "H8": 0.01, "H9": 0.08, "N1": -1.24, "N2": -1.27, "N3": -1.32}, "mean_basin_volumes_Å3": {"C": 9.2, "H": 5.7, "O": 18.2, "N": 13.7}}, "ground_state": {"method": "r²SCAN+rVV10", "program": "our DFT code", "energy_above_hull_meV_per_atom": 199, "magnetic_order": "none"}, "notes_on_the_results": {"notes": ["The remaining notes are on the crystal's structure and ground state.", "Its volume ends 6% smaller than in the measured structure from which it began. The calculation leaves out thermal and zero-point expansion."]}, "run_times": {"this_property": ["Our DFT code, r²SCAN+rVV10 single point with Bader charges (74 atoms, 63 k-points): 32 s on 16 vCPUs (Intel Xeon)."]}}